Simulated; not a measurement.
{"formula": "CaPt4Si12", "space_group": "Im-3", "property": "Bader charges", "method": {"name": "r²SCAN, with Bader's analysis of the density", "program": "our DFT code", "known_error": "In our tests on over 100 crystals, our DFT code's and VASP's mean charges of an element differed by 0.01 e in the median, and by about 0.3 e at most, in perchlorates, where our DFT code's match a calculation with all the electrons."}, "notes": ["A Bader charge is not an oxidation state: in a salt it's usually smaller, and in an alloy it also counts how the atoms share the space.", "Our own script averages the atoms' charges, and gives any maximum of the density on a bond between two like atoms of a non-metal or metalloid to those atoms.", "Electrons between the atoms, as in an electride, count as an atom's unless the density has a maximum there.", "The values leave out spin–orbit coupling."], "structure": {"cell": {"a": 8.366}, "sites": [["Ca", "2a", 0, 0, 0], ["Pt", "8c", 0.25, 0.25, 0.25], ["Si", "24g", 0, 0.1474, 0.3571]], "relaxed_in": "r²SCAN", "starting_structure": "a calculated one from the Alexandria database"}, "values": {"mean_charges_e": {"Ca": 1.45, "Pt": -1.77, "Si": 0.47}, "mean_basin_volumes_Å3": {"Ca": 13.8, "Pt": 24.2, "Si": 15.2}}, "ground_state": {"method": "r²SCAN", "program": "our DFT code", "energy_above_hull_meV_per_atom": 95, "magnetic_order": "none"}, "run_times": {"this_property": ["Our DFT code, r²SCAN single point with Bader charges (17 atoms, 7×7×7 k-mesh): 23 s on 4 vCPUs (AMD EPYC)."]}}